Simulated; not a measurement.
{"formula": "K3B6O10Cl", "space_group": "R3m", "property": "orbital make-up of the electronic states", "method": {"name": "r²SCAN, with Löwdin's projections of the states", "program": "our DFT code", "known_error": "In our tests on 61 crystals, our DFT code and VASP agreed within 0.05 eV on a centre and 1 point on a share nine times in ten, but another choice of orbitals often changes a share by 10 to 60% of itself, and typically moves a centre by 0.1 eV, or by 0.3 for an early metal's d and 0.7 for a metal's p."}, "notes": ["Our DFT code projects the states on free atoms' orbitals, made orthogonal by Löwdin's method, and our own script averages over energy, so counts and shares are approximate.", "A shell's centre is the mean energy of the middle 80% of its filled states, over all its element's atoms, and its marks are the means around their 10% and 90% points. Its count includes its share of the bonds, so a formally empty shell has one too.", "What a shell has below the lowest energy that is counted, as in the 2s bands of N, O and F, is left out, so its count can be short.", "Energies are from the valence-band top, and states are counted down to −12 eV, or −17 for K 3p. A shell may have gaps between its marks, so its centre is a mean and needn't be a level. Weight in a distant band can pull a mark far out, and the centre too.", "The shares of the highest filled and the lowest empty state are means over any states that are degenerate with them. Those within 0.3 eV can differ, since a flatter band nearby can outweigh that state.", "The remaining notes are on the crystal's structure and ground state.", "The gap in r²SCAN is typically 20 to 30% too narrow, by our tests."], "caution": "Some of these results are doubtful; see the notes after them.", "structure": {"cell": {"a": 10.073, "c": 8.86}, "sites": [["K", "9b", 0.1538, 0.8462, 0], ["B", "9b", 0.1506, 0.8494, 0.5538], ["B", "9b", 0.246, 0.754, 0.3354], ["O", "3a", 0, 0, 0.6601], ["O", "9b", 0.2228, 0.7772, 0.4925], ["O", "18c", 0.0994, 0.4319, 0.257], ["Cl", "3a", 0, 0, 0.2098]], "relaxed_in": "r²SCAN", "starting_structure": "a measured one from the Crystallography Open Database"}, "values": {"filled_shells": {"K 3p": {"electrons_per_atom": 6.0, "centre_eV": -10.98, "lower_mark_eV": -11.1, "upper_mark_eV": -10.9}, "B 2p": {"electrons_per_atom": 1.1, "centre_eV": -5.44, "lower_mark_eV": -7.8, "upper_mark_eV": -2.5}, "O 2p": {"electrons_per_atom": 4.9, "centre_eV": -3.28, "lower_mark_eV": -7.8, "upper_mark_eV": -0.8}, "Cl 3p": {"electrons_per_atom": 5.8, "centre_eV": -0.15, "lower_mark_eV": -0.3, "upper_mark_eV": 0.0}}, "shares_within_0.3_eV_of_the_valence_band_top_percent": {"Cl 3p": 82, "O 2p": 15, "the rest": 3}, "shares_within_0.3_eV_of_the_conduction_band_bottom_percent": {"B 2p": 2, "O 2p": 2, "the rest": 96}, "shares_of_the_highest_filled_state_percent": {"Cl 3p": 97, "O 2p": 1, "the rest": 1}, "shares_of_the_lowest_empty_state_percent": {"B 2p": 1, "O 2p": 1, "the rest": 98}}, "ground_state": {"method": "r²SCAN", "program": "our DFT code", "energy_above_hull_meV_per_atom": 0, "magnetic_order": "none"}, "notes_on_the_results": {"notes": ["The highest energy at which K 3p holds most of the states is −10.77 eV, and the next band begins 1.50 eV above that.", "The rest of the states lies in shells that aren't named, such as most elements' outer s, or in no orbital, as between the atoms. At the conduction-band bottom it is so large that the named shells are a poor description. Most metals' empty p shells aren't projected on, so their neighbours' counts and shares take in part of that weight."]}, "run_times": {"this_property": ["Our DFT code, r²SCAN single point with density of states (20 atoms, 4×4×4 k-mesh, 9×9×9 k-mesh for the density of states): 22 s on 16 vCPUs (AMD EPYC)."]}}